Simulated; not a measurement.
{"formula": "Cs3Ni2Cl8", "space_group": "C2", "property": "band gap", "method": {"name": "HSE06, without phonons or spin–orbit coupling", "program": "dft", "known_error": "In our tests HSE06 left no gap in two magnets that are measured to have one of about 1 eV or more."}, "notes": ["The calculation keeps the crystal's symmetry, so it could miss a gap that needs orbitals or charges to order, or atoms to pair.", "The remaining notes are on the crystal's structure and ground state.", "r²SCAN+U+rVV10 can choose the wrong magnetic order, or give one to a crystal that really has none.", "With a U, an order of the d orbitals can distort a crystal far more than it really does."], "caution": "The crystal's structure or ground state is in some doubt; see the notes after the results.", "structure": {"cell": {"a": 12.178, "b": 7.187, "c": 10.143, "beta": 114.17}, "sites": [["Cs", "2a", 0, 0, 0], ["Cs", "4c", 0.2067, 0.0359, 0.6285], ["Ni", "4c", 0.0929, 0.5355, 0.7716], ["Cl", "4c", 0.0217, 0.2836, 0.2939], ["Cl", "4c", 0.0222, 0.7827, 0.3187], ["Cl", "4c", 0.1859, 0.5912, 0.0055], ["Cl", "4c", 0.2304, 0.5369, 0.6823]], "relaxed_in": "r²SCAN+U+rVV10 (U = 2.4 eV on Ni)", "starting_structure": "a calculated one from the Alexandria database"}, "values": {"band_gap_eV": 0.0, "sizes_of_the_largest_moments_within_atomic_spheres_μB": {"Ni": 1.79, "Cl": 0.13}}, "ground_state": {"method": "r²SCAN+U+rVV10", "program": "dft", "energy_above_hull_meV_per_atom": 131, "band_gap_eV": 0.0, "magnetic_order": "antiferromagnetic", "kind_of_order_is_decided_in_this_method": false}, "notes_on_the_results": {"notes": ["The remaining notes are on the crystal's structure and ground state.", "The crystal's relaxation began in space group R-3m with 13 atoms in the primitive cell, and didn't keep that symmetry.", "The magnetic order is undecided, since the lowest states are too close to rank with confidence.", "The ground state's Fermi level lies about 0.2 eV below a gap of about 1.8 eV, with 2 holes between them for every 26 atoms.", "The crystal comes out as a metal with its U, which suits insulators: a U favours moments, and an order of charges or orbitals that would open a gap can be missed."]}, "run_times": {"this_property": ["HSE06 single point with band energies, 2 runs (26 atoms, 15 k-points, bands at 7 k-points, spin-polarised): 33 to 55 min each on 32 vCPUs (Intel Xeon).", "PBEsol+U single point, 2 runs (26 atoms, 4 k-points, spin-polarised): 13 to 14 s each on 4 vCPUs (Intel Xeon).", "PBEsol+U search for the lowest filling of the orbitals (26 atoms, 4 k-points, spin-polarised, light settings): 2.8 min on 4 vCPUs (Intel Xeon).", "Together these used 48 vCPU-hours."]}}